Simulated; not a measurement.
{"formula": "Sr3P14", "space_group": "P2_1/c", "property": "point defect", "of": {"defect": "interstitial H"}, "method": {"name": "HSE06 supercell at one k-point, with the atoms held where r²SCAN left them after a search in PBEsol, and corrected for its size", "program": "VASP 6.6.1, with our DFT code for the band gap and the permittivities, and pydefect 0.10.1 for the correction", "known_error": "This sort of defect wasn't checked systematically, but donors' levels deeper than 0.1 eV were 0.3 eV from measured ones on average, and anion vacancies' 0.5 eV."}, "notes": ["Charges from +1 to −1 were calculated, in a supercell of 68 atoms whose images lie 11.8 Å apart. There, at one mean-value k-point, away from Γ, VASP relaxed twelve defect structures with PBEsol, and then, with r²SCAN, the best at each charge that the defect held. A relaxation stops, often at its first step in the second functional, once it is predicted to gain under 4 meV more in the first or 8 meV in the second, and that gain is counted. One that runs out of steps may have up to 50 meV left. The size correction (after Kumagai and Oba) uses a static permittivity of 12.0 to 15.0 by axis.", "Only its likeliest places were calculated, so a lower one may have been missed. Only the nearest neighbours are listed, so longer bonds may be left out.", "The remaining notes are on the crystal's structure and ground state.", "The gap in r²SCAN is typically 20 to 30% too narrow, by our tests."], "caution": "Some of these results are doubtful; see the notes after them.", "values": {"host_band_gap_eV": 2.54, "stable_charges": [1, -1], "transition_levels": [{"charges": "+1/-1", "above_valence_band_eV": 1.71, "below_conduction_band_eV": 0.83}]}, "structure": {"cell": {"a": 6.386, "b": 12.804, "c": 11.782, "beta": 122.72}, "sites": [["Sr", "2a", 0, 0, 0], ["Sr", "4e", 0.1954, 0.1578, 0.3872], ["P", "4e", 0.0273, 0.1472, 0.6461], ["P", "4e", 0.2454, 0.2273, 0.1376], ["P", "4e", 0.2526, 0.0021, 0.684], ["P", "4e", 0.2792, 0.0822, 0.859], ["P", "4e", 0.3796, 0.7079, 0.7287], ["P", "4e", 0.3888, 0.6758, 0.5485], ["P", "4e", 0.4266, 0.5516, 0.8186]], "relaxed_in": "r²SCAN", "starting_structure": "a calculated one from the Materials Project"}, "ground_state": {"method": "r²SCAN", "program": "our DFT code", "energy_above_hull_meV_per_atom": 3, "magnetic_order": "none"}, "notes_on_the_results": {"notes": ["VASP then ran HSE06 on four of the defect's structures and on the perfect cell, with the atoms held. Those are the states that were stable in r²SCAN or might become so, and the hybrid hasn't tested any other charge. The valence-band top is the perfect cell's highest level, moved by r²SCAN's step from its k-point to the true top, and the gap of 2.5 eV is HSE06's by our DFT code.", "As the Fermi level rises through the gap, the defect's charge goes from +1 to −1. (+1/−1) lies 1.71 eV above the valence-band top and 0.83 eV below the conduction-band bottom. It takes more than one electron at once (negative U), and there the charge 0 lies 0.36 eV higher.", "Counting from the valence-band top, the study from r²SCAN's energies, in the same gap, has (+1/−1) at 1.70 eV.", "At a charge of +1, it has 1 P at 1.43 Å. At a charge of −1, it has 1 P at 1.44 Å.", "HSE06 often makes so wide a gap too narrow, by a few tenths of an eV or, in the widest, by over 2 eV, so levels may lie further from one edge or both than is given, and one just inside the true gap may be missed."]}, "run_times": {"this_property": ["Our DFT code, r²SCAN single point (34 atoms, 12 k-points): 18 s on 4 vCPUs (AMD EPYC).", "Our DFT code, HSE06 single point with band energies (34 atoms, 12 k-points, bands at 6 k-points): 5.8 min on 32 vCPUs (AMD EPYC).", "Our DFT code, r²SCAN single point with band energies (34 atoms, 45 k-points, bands at 4 k-points): 15 s on 16 vCPUs (AMD EPYC).", "Our DFT code, r²SCAN DFPT Γ-point phonons, permittivity and Born charges with their ground state (34 atoms, 24 k-points, further k-points of its own for the field's response): 5.3 min on 16 vCPUs (Intel Xeon).", "pydefect, finite-size charge corrections, 29 runs: 1 to 4 s each on 4 vCPUs (AMD EPYC), summing to 69 s.", "Its runs, timed or not, include those on the perfect crystal, and the semilocal search for the defect's structures."]}}